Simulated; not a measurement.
{"formula": "Na2Ca3B5O8(SO4)2(OH)2Cl", "space_group": "C2/c", "property": "band gap under pressure", "method": {"name": "r²SCAN, from cells of slightly less and more volume with the shape and atoms relaxed, at 0 K", "program": "dft", "known_error": "In our tests of r²SCAN on nine mostly stiff crystals without moments, the gap's dE/d ln V was on average 1.0 eV from the measured one and its dE/dP 7 meV per GPa, though a soft crystal's error per GPa can be many times that."}, "notes": ["The remaining notes are on the crystal's structure and ground state.", "The gap in r²SCAN is typically 20 to 30% too narrow, by our tests."], "structure": {"cell": {"a": 10.088, "b": 7.825, "c": 18.704, "beta": 92.82}, "sites": [["Na", "8f", 0.157, 0.2775, 0.0764], ["Ca", "4e", 0, 0.3928, 0.25], ["Ca", "8f", 0.0879, 0.2595, 0.5975], ["H", "8f", 0.1523, 0.0551, 0.423], ["B", "4e", 0, 0.8067, 0.25], ["B", "8f", 0.1658, 0.0137, 0.8175], ["B", "8f", 0.2397, 0.2694, 0.7496], ["S", "8f", 0.1376, 0.477, 0.4223], ["Cl", "4a", 0, 0, 0], ["O", "8f", 0.0128, 0.4548, 0.3759], ["O", "8f", 0.0397, 0.1017, 0.8151], ["O", "8f", 0.1105, 0.3114, 0.7297], ["O", "8f", 0.1352, 0.345, 0.9499], ["O", "8f", 0.1383, 0.3542, 0.4809], ["O", "8f", 0.154, 0.1425, 0.2725], ["O", "8f", 0.22, 0.0338, 0.3891], ["O", "8f", 0.2291, 0.3709, 0.2096], ["O", "8f", 0.2471, 0.0446, 0.6223]], "relaxed_in": "r²SCAN", "starting_structure": "a calculated one from the Materials Project"}, "values": {"gap_slope_with_pressure_meV_per_GPa": 89.9, "gap_slope_with_log_volume_eV": -5.07, "least_direct_gap_slope_with_log_volume_eV": -5.03, "hydrostatic_bulk_modulus_GPa": 56.4}, "ground_state": {"method": "r²SCAN", "program": "dft", "energy_above_hull_meV_per_atom": 0, "band_gap_eV": 6.37, "magnetic_order": "none"}, "notes_on_the_results": {"notes": ["With 2% less and more volume (steps of 0.02 in ln V), and the shape and atoms relaxed, the pressure changes by +1.21 and −1.04 GPa, which is a bulk modulus of 56.4 GPa. Each 1% of volume changes a by 0.22%, b by 0.39% and c by 0.38%, and the angles too.", "The r²SCAN gap changes by +100 meV when squeezed and by −103 meV when stretched, so dE/d ln V is −5.07 eV and dE/dP is 89.9 meV per GPa.", "The least direct gap changes by +99 meV when squeezed and by −102 meV when stretched, so its dE/d ln V is −5.03 eV and its dE/dP is 89.3 meV per GPa."]}, "run_times": {"this_property": ["r²SCAN relaxation in a fixed cell, 7 runs (66 atoms, 50 k-points): from 20 s (2 steps) to 2.3 min (6 steps) on 16 vCPUs, summing to 7.9 min.", "r²SCAN single point with band energies, 3 runs (66 atoms, 16 k-points, bands at 36 k-points): 21 s to 2.8 min each on 16 vCPUs, summing to 3.8 min.", "Together these used 3.1 vCPU-hours."]}}